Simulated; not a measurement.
{"material": "amorphous Sc₀.₉Zr₀.₁O₁.₅₅ on 4H-SiC", "family": "amorphous insulators on GaN and silicon carbide", "design": {"channel": "4H-SiC", "host": "Sc", "guest": "Zr", "share": 0.1, "nitrogen": 0}, "what": "one cell of amorphous Sc₀.₉Zr₀.₁O₁.₅₅", "formula": "Sc36Zr4O62", "method": "Quenched from the melt with the learned potential PET-MAD, which also gave the vibrations, and relaxed with its cell in r²SCAN (our DFT code). The gap with vibrations is from one snapshot, so its difference from the gap at rest is noisy. A gap is at Γ. It passes over one filled level for every 20 anions, and up to as many empty ones that are spread over fewer than ten atoms. Our DFT code is version 0.2.0, and VASP is version 6.6.1, in our patched build r10. PET-MAD gives forces in two ways, as the gradient of its energy and by a quicker direct prediction, which needn't agree with it. This cell was quenched with the gradient, and the glasses in the method's own check against measurements with the direct forces. The optical permittivity is from r²SCAN in VASP.", "check_against_measurements": {"summary": "Barriers for holes were compared with 18 photoemission values from three groups, mostly of simple oxides on GaN. A change of insulator within one group's values was 0.63 eV off, against 1.03 eV for predicting no change, but among the metal oxides alone it was hardly better than predicting no change. Barriers for electrons failed the same check (1.6 eV off, no better than no change), and oxynitrides, the interface's own dipole and the other properties are unchecked.", "properties": {"barrier for holes": {"bar": "missed, with an error in a change of 0.63 eV, where 0.5 was allowed and predicting no change gives 1.03", "least_change_taken_as_resolved": "0.65 eV"}}, "failed": {"barrier for electrons": "an error in a change of 1.63 eV, against a bar of 0.50 and 1.60 for predicting no change"}}, "known_limit": "Against 12 measured cases on GaN and SiC, ten of this method's conduction edges were within about 0.8 eV, as often high as low. MgO's was about 3 eV too low, and that of an oxide of Al and Ti 1.5 eV too high. So a change in the barrier for electrons between insulators was no better than predicting none.", "caveats": ["By our own rule, a cell is partly crystallised if its cations' strongest Bragg peak is over half a perfect crystal's. Glassy ones have 0.15 to 0.4 of it, and some lie between.", "The hybrid's gaps of these glasses can miss those of real films by about 2 eV either way. Silica's is 9.9 eV against a measured 8.9 (Afanas'ev and Stesmans, 2000), and MgO's barriers on GaN are 2.3 eV for holes and 0.1 for electrons, against a measured 1.2 and 2.8 (Supardan and colleagues, 2019)."], "quench_ps": 13.8, "partly_crystallised": false, "density_g_cm3": 3.849, "optical_permittivity_zz": 4.238, "gap_ev": {"r2scan": 4.005, "hse06": 5.157, "dielectric_dependent_pbe0": 5.782, "dielectric_dependent_pbe0_with_vibrations": 5.6}, "cations": {"Sc": {"anions_around": 5.889, "median_bond_angstrom": 2.11}, "Zr": {"anions_around": 6.75, "median_bond_angstrom": 2.167}}, "largest_force_left_ev_angstrom": 0.036, "structure_from_learned_potential": {"lattice_angstrom": [[10.883, 0.0, 0.0], [0.0, 10.883, 0.0], [0.0, 0.0, 10.883]], "sites_fractional": [["Sc", 0.6124, 0.0906, 0.2771], ["O", 0.1271, 0.5983, 0.7748], ["Sc", 0.9608, 0.9915, 0.7166], ["Zr", 0.993, 0.5247, 0.1428], ["Sc", 0.2976, 0.9163, 0.1554], ["O", 0.7858, 0.4713, 0.5444], ["O", 0.3111, 0.45, 0.8774], ["Sc", 0.0335, 0.8093, 0.0116], ["O", 0.4025, 0.9691, 0.0028], ["O", 0.7729, 0.643, 0.7411], ["O", 0.0873, 0.1163, 0.7841], ["Sc", 0.947, 0.6677, 0.7815], ["O", 0.3885, 0.5076, 0.3629], ["O", 0.0049, 0.8465, 0.8277], ["O", 0.3768, 0.2671, 0.1606], ["Sc", 0.658, 0.4921, 0.6934], ["Sc", 0.391, 0.9175, 0.6084], ["Sc", 0.8195, 0.8365, 0.2476], ["Sc", 0.6547, 0.939, 0.5281], ["Sc", 0.1972, 0.419, 0.7351], ["O", 0.7424, 0.2795, 0.664], ["Sc", 0.7784, 0.0345, 0.9912], ["O", 0.5347, 0.4137, 0.5711], ["O", 0.1177, 0.1889, 0.027], ["Sc", 0.4769, 0.5244, 0.9504], ["O", 0.4898, 0.2505, 0.3828], ["O", 0.8513, 0.0987, 0.8276], ["O", 0.2762, 0.2747, 0.658], ["Zr", 0.6483, 0.2911, 0.4901], ["Sc", 0.2494, 0.3328, 0.0398], ["O", 0.3435, 0.1988, 0.9335], ["Sc", 0.9855, 0.2309, 0.9056], ["Sc", 0.5025, 0.3968, 0.2423], ["Sc", 0.6856, 0.1161, 0.7309], ["O", 0.8512, 0.2028, 0.0507], ["Zr", 0.4789, 0.14, 0.0437], ["O", 0.3022, 0.7501, 0.6131], ["Sc", 0.9203, 0.0912, 0.4381], ["Sc", 0.0425, 0.064, 0.1676], ["O", 0.5979, 0.113, 0.5552], ["Sc", 0.2269, 0.0585, 0.9031], ["O", 0.0068, 0.3643, 0.781], ["O", 0.8124, 0.0032, 0.5994], ["Sc", 0.0701, 0.35, 0.3812], ["O", 0.569, 0.9152, 0.6929], ["O", 0.114, 0.6724, 0.1222], ["O", 0.1414, 0.4591, 0.2485], ["O", 0.903, 0.9261, 0.0894], ["Sc", 0.4468, 0.6292, 0.5333], ["Sc", 0.0262, 0.8262, 0.448], ["O", 0.6189, 0.1661, 0.9093], ["O", 0.7581, 0.1753, 0.3693], ["O", 0.5648, 0.6875, 0.9384], ["O", 0.915, 0.6553, 0.9686], ["O", 0.3803, 0.7641, 0.2159], ["Sc", 0.5611, 0.856, 0.0262], ["O", 0.6754, 0.9253, 0.3417], ["O", 0.6774, 0.4032, 0.3301], ["O", 0.197, 0.0311, 0.2607], ["Sc", 0.2635, 0.6045, 0.2514], ["Sc", 0.8187, 0.2964, 0.23], ["O", 0.5888, 0.4824, 0.0917], ["O", 0.9825, 0.2042, 0.2833], ["O", 0.6557, 0.7635, 0.1561], ["O", 0.001, 0.226, 0.5335], ["O", 0.4932, 0.824, 0.4802], ["O", 0.5375, 0.6324, 0.6869], ["O", 0.6189, 0.2454, 0.152], ["Sc", 0.156, 0.6182, 0.5524], ["O", 0.9129, 0.441, 0.3071], ["Sc", 0.5406, 0.7816, 0.3084], ["Sc", 0.3616, 0.36, 0.5106], ["O", 0.6363, 0.013, 0.1073], ["Sc", 0.3275, 0.1356, 0.3384], ["O", 0.3015, 0.5106, 0.5973], ["Sc", 0.922, 0.3608, 0.624], ["O", 0.4422, 0.0297, 0.2327], ["O", 0.9539, 0.9509, 0.3198], ["O", 0.6191, 0.433, 0.8616], ["Sc", 0.6941, 0.3304, 0.996], ["O", 0.8473, 0.6475, 0.2043], ["O", 0.2665, 0.9666, 0.7416], ["Sc", 0.7348, 0.6146, 0.0558], ["O", 0.2273, 0.265, 0.4197], ["O", 0.0568, 0.4625, 0.5395], ["O", 0.2296, 0.763, 0.9249], ["O", 0.1539, 0.7017, 0.389], ["Zr", 0.7816, 0.5706, 0.3861], ["O", 0.6937, 0.8902, 0.9047], ["O", 0.0333, 0.7447, 0.6169], ["Sc", 0.6363, 0.7616, 0.779], ["O", 0.1467, 0.9533, 0.0446], ["O", 0.8253, 0.4391, 0.0754], ["Sc", 0.1873, 0.7949, 0.7545], ["O", 0.3365, 0.5262, 0.0896], ["O", 0.0908, 0.4397, 0.0074], ["O", 0.3207, 0.048, 0.5027], ["Sc", 0.2029, 0.5882, 0.9603], ["O", 0.858, 0.7435, 0.4167], ["O", 0.0522, 0.9906, 0.5486], ["Sc", 0.1822, 0.1302, 0.5973], ["O", 0.6096, 0.6353, 0.3965]]}, "structure_after_r2scan": {"lattice_angstrom": [[10.864, -0.129, 0.174], [-0.129, 10.774, 0.098], [0.174, 0.098, 10.973]], "sites_fractional": [["Sc", 0.6103, 0.0867, 0.2772], ["O", 0.129, 0.6001, 0.771], ["Sc", 0.958, 0.9973, 0.7171], ["Zr", 0.9947, 0.5246, 0.1415], ["Sc", 0.2953, 0.9151, 0.1591], ["O", 0.7877, 0.4703, 0.5434], ["O", 0.3116, 0.4517, 0.8738], ["Sc", 0.0359, 0.8104, 0.0059], ["O", 0.4047, 0.9659, 0.0066], ["O", 0.7738, 0.6423, 0.74], ["O", 0.0881, 0.1191, 0.7855], ["Sc", 0.9472, 0.6647, 0.7812], ["O", 0.3865, 0.5024, 0.3529], ["O", 0.0011, 0.8485, 0.8231], ["O", 0.3742, 0.2684, 0.1652], ["Sc", 0.6582, 0.4888, 0.6918], ["Sc", 0.3967, 0.9271, 0.6082], ["Sc", 0.8214, 0.8353, 0.2485], ["Sc", 0.6576, 0.9366, 0.528], ["Sc", 0.1983, 0.4211, 0.7357], ["O", 0.734, 0.2769, 0.6625], ["Sc", 0.7785, 0.0331, 0.9929], ["O", 0.5341, 0.4159, 0.5686], ["O", 0.1161, 0.1906, 0.0253], ["Sc", 0.4801, 0.5198, 0.945], ["O", 0.4871, 0.2489, 0.386], ["O", 0.8494, 0.1041, 0.8264], ["O", 0.276, 0.2771, 0.6572], ["Zr", 0.6446, 0.2869, 0.4917], ["Sc", 0.2473, 0.3362, 0.0462], ["O", 0.3456, 0.2018, 0.9411], ["Sc", 0.9862, 0.2334, 0.9053], ["Sc", 0.506, 0.3923, 0.2434], ["Sc", 0.6815, 0.1084, 0.7346], ["O", 0.8496, 0.2044, 0.0498], ["Zr", 0.4781, 0.1381, 0.048], ["O", 0.3044, 0.7555, 0.6129], ["Sc", 0.9181, 0.0907, 0.4383], ["Sc", 0.0428, 0.0628, 0.1681], ["O", 0.5913, 0.107, 0.5574], ["Sc", 0.2278, 0.0628, 0.9027], ["O", 0.0027, 0.3687, 0.779], ["O", 0.8105, 0.0049, 0.602], ["Sc", 0.0695, 0.3494, 0.3801], ["O", 0.5729, 0.9133, 0.6958], ["O", 0.1155, 0.6742, 0.1191], ["O", 0.1449, 0.4509, 0.237], ["O", 0.9046, 0.928, 0.0892], ["Sc", 0.451, 0.635, 0.5468], ["Sc", 0.0278, 0.8269, 0.4463], ["O", 0.6194, 0.1643, 0.9144], ["O", 0.755, 0.1723, 0.3708], ["O", 0.5683, 0.6851, 0.9445], ["O", 0.9141, 0.6556, 0.9684], ["O", 0.3877, 0.7644, 0.2109], ["Sc", 0.5586, 0.8512, 0.0333], ["O", 0.6767, 0.9225, 0.3415], ["O", 0.6784, 0.403, 0.3295], ["O", 0.1944, 0.0307, 0.2615], ["Sc", 0.2676, 0.6012, 0.246], ["Sc", 0.8195, 0.2955, 0.2301], ["O", 0.5876, 0.4763, 0.0877], ["O", 0.9819, 0.2046, 0.2826], ["O", 0.6575, 0.7595, 0.1597], ["O", 0.9943, 0.2253, 0.5331], ["O", 0.4969, 0.8256, 0.4839], ["O", 0.5349, 0.6287, 0.6998], ["O", 0.6185, 0.2421, 0.1557], ["Sc", 0.1577, 0.62, 0.5495], ["O", 0.9155, 0.4403, 0.3078], ["Sc", 0.5417, 0.7774, 0.3121], ["Sc", 0.3616, 0.3633, 0.5065], ["O", 0.6355, 0.0086, 0.1107], ["Sc", 0.3241, 0.139, 0.3354], ["O", 0.303, 0.5143, 0.5944], ["Sc", 0.9202, 0.36, 0.6237], ["O", 0.4389, 0.0313, 0.2328], ["O", 0.9543, 0.9516, 0.3197], ["O", 0.6245, 0.4295, 0.8614], ["Sc", 0.6956, 0.3295, 0.9978], ["O", 0.8489, 0.6473, 0.2054], ["O", 0.2691, 0.9748, 0.7389], ["Sc", 0.7366, 0.6134, 0.0601], ["O", 0.2235, 0.2628, 0.4252], ["O", 0.0584, 0.462, 0.5351], ["O", 0.2172, 0.7706, 0.917], ["O", 0.1563, 0.7024, 0.385], ["Zr", 0.7822, 0.5683, 0.3855], ["O", 0.6922, 0.8926, 0.9058], ["O", 0.0345, 0.7433, 0.6144], ["Sc", 0.6388, 0.7608, 0.7845], ["O", 0.1496, 0.955, 0.0473], ["O", 0.825, 0.439, 0.0807], ["Sc", 0.1832, 0.8018, 0.7462], ["O", 0.3352, 0.531, 0.0806], ["O", 0.0894, 0.4414, 0.003], ["O", 0.3199, 0.0483, 0.499], ["Sc", 0.2054, 0.5915, 0.9542], ["O", 0.8591, 0.7432, 0.417], ["O", 0.0509, 0.9912, 0.5482], ["Sc", 0.1842, 0.1316, 0.5941], ["O", 0.6105, 0.6349, 0.4045]]}, "run_times": ["r²SCAN and HSE06 on the channel's crystal in our DFT code (8 atoms): 8 s on 16 vCPUs (Intel Xeon).", "melt and quench of the insulator on the channel with PET-MAD, 10 runs (282 atoms): 1,263 to 1,778 s each on 16 vCPUs (AMD EPYC).", "r²SCAN relaxation of the stack in our DFT code, 10 runs (378 atoms): 177 to 737 s each on 16 vCPUs (AMD EPYC, Intel Xeon).", "melt, quench and vibrations of the glass with PET-MAD, on its energy's gradient, 6 runs (102 atoms): 2,835 to 3,327 s each on 4 vCPUs (AMD EPYC).", "r²SCAN relaxation of the glass in our DFT code, 6 runs (102 atoms): 79 to 308 s each on 16 vCPUs (AMD EPYC, Intel Xeon).", "levels of the glass in our DFT code, once with HSE06 and twice with dielectric-dependent PBE0, 6 runs (102 atoms): 194 to 347 s each on 16 vCPUs (AMD EPYC, Intel Xeon)."]}